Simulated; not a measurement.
{"formula": "Ca3YMn3O3(BO3)4", "space_group": "Pm", "property": "Bader charges", "method": {"name": "r²SCAN+U (U = 1.7 eV on Mn), with Bader's analysis of the density", "program": "our DFT code", "known_error": "In our tests on over 100 crystals, our DFT code's and VASP's mean charges of an element differed by 0.01 e in the median, and by about 0.3 e at most, in perchlorates, where our DFT code's match a calculation with all the electrons."}, "notes": ["Sites are numbered by element in the order of the structure's list, and are given only where an element's atoms differ by 0.05 e or more.", "A Bader charge is not an oxidation state: in a salt it's usually smaller, and in an alloy it also counts how the atoms share the space.", "Our own script averages the atoms' charges, and gives any maximum of the density on a bond between two like atoms of a non-metal or metalloid to those atoms.", "The remaining notes are on the crystal's structure and ground state.", "In our tests on oxides, the gap in r²SCAN with a U missed measured ones by 0.5 eV on average, and was about as often too wide as too narrow.", "r²SCAN+U can choose the wrong magnetic order, or give one to a crystal that really has none."], "structure": {"cell": {"a": 10.54, "b": 5.96, "c": 10.521, "beta": 119.67}, "sites": [["Ca", "1a", 0, 0, 0], ["Ca", "1a", 0.0443, 0, 0.491], ["Ca", "1a", 0.1991, 0, 0.8439], ["Ca", "1a", 0.5494, 0, 0.0338], ["Ca", "1b", 0.1246, 0.5, 0.2845], ["Ca", "1b", 0.714, 0.5, 0.9148], ["Y", "1b", 0.5293, 0.5, 0.5076], ["Y", "1b", 0.7557, 0.5, 0.3288], ["Mn", "2c", 0.3628, 0.2522, 0.6711], ["Mn", "2c", 0.369, 0.2518, 0.1753], ["Mn", "2c", 0.8663, 0.251, 0.6775], ["B", "1a", 0.3235, 0, 0.3955], ["B", "1a", 0.6294, 0, 0.7167], ["B", "1a", 0.6516, 0, 0.4026], ["B", "1b", 0.0862, 0.5, 0.9456], ["B", "1b", 0.0972, 0.5, 0.6266], ["B", "1b", 0.4102, 0.5, 0.9512], ["B", "2c", 0.8606, 0.2557, 0.1791], ["O", "1a", 0.2507, 0, 0.0873], ["O", "1a", 0.2625, 0, 0.4834], ["O", "1a", 0.3882, 0, 0.7872], ["O", "1a", 0.553, 0, 0.2571], ["O", "1a", 0.7772, 0, 0.7717], ["O", "1a", 0.9597, 0, 0.6552], ["O", "1b", 0.1856, 0.5, 0.0935], ["O", "1b", 0.3354, 0.5, 0.5468], ["O", "1b", 0.4611, 0.5, 0.8532], ["O", "1b", 0.4983, 0.5, 0.2721], ["O", "1b", 0.7654, 0.5, 0.6981], ["O", "1b", 0.9475, 0.5, 0.5742], ["O", "2c", 0.0374, 0.2984, 0.8717], ["O", "2c", 0.1702, 0.2984, 0.6536], ["O", "2c", 0.3541, 0.2054, 0.3525], ["O", "2c", 0.3837, 0.2978, -0.001], ["O", "2c", 0.5571, 0.2052, 0.6894], ["O", "2c", 0.7007, 0.2065, 0.4738], ["O", "2c", 0.712, 0.2758, 0.1166], ["O", "2c", 0.9274, 0.2653, 0.0974], ["O", "2c", 0.939, 0.2729, 0.3288]], "relaxed_in": "r²SCAN+U (U = 1.7 eV on Mn)", "starting_structure": "a calculated one from the Materials Project"}, "values": {"mean_charges_e": {"Ca": 1.63, "Y": 2.3, "Mn": 1.85, "B": 2.41, "O": -1.49}, "charges_of_unlike_sites_e": {"O1": -1.24, "O2": -1.58, "O3": -1.25, "O4": -1.57, "O5": -1.57, "O6": -1.24, "O7": -1.56, "O8": -1.27, "O9": -1.56, "O10": -1.29, "O11": -1.27, "O12": -1.55, "O13": -1.51, "O14": -1.51, "O15": -1.52, "O16": -1.51, "O17": -1.52, "O18": -1.53, "O19": -1.59, "O20": -1.6, "O21": -1.58}, "mean_basin_volumes_Å3": {"Ca": 11.9, "Y": 12.6, "Mn": 7.8, "B": 1.6, "O": 13.9}}, "ground_state": {"method": "r²SCAN+U", "program": "our DFT code", "energy_above_hull_meV_per_atom": 17, "magnetic_order": "ferromagnetic"}, "run_times": {"this_property": ["Our DFT code, r²SCAN+U single point with Bader charges (52 atoms, 80 k-points, spin-polarised): 3.5 min on 16 vCPUs (AMD EPYC)."]}}